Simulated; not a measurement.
{"formula": "NaRhZrO4", "space_group": "Imma", "property": "point defect", "of": {"defect": "Na vacancy"}, "method": {"name": "HSE06 supercell at one k-point, with the atoms held where r²SCAN left them after a search in PBEsol, and corrected for its size", "program": "VASP 6.6.1, with our DFT code for the band gap and the permittivities, and pydefect 0.10.1 for the correction", "known_error": "This sort of defect wasn't checked systematically, but donors' levels deeper than 0.1 eV were 0.3 eV from measured ones on average, and anion vacancies' 0.5 eV; it binds localised holes less deeply than our study in r²SCAN, by up to 2 eV in the widest gaps."}, "notes": ["Charges from +1 to −1 were calculated, in a supercell of 84 atoms whose images lie 10.7 Å apart. There, at one mean-value k-point, away from Γ, VASP relaxed six defect structures with PBEsol, and then, with r²SCAN, the best at each charge that the defect held. A relaxation stops, often at its first step in the second functional, once it is predicted to gain under 4 meV more in the first or 8 meV in the second, and that gain is counted. One that runs out of steps may have up to 50 meV left. The size correction (after Kumagai and Oba) uses a static permittivity of 17 to 20 by axis.", "In such a compound of Rh, HSE06's gap may be too wide as well as too narrow, and the levels' depths err with it.", "The remaining notes are on the crystal's structure and ground state.", "In our tests on compounds of Rh, Ir, Pd, Pt or Au with oxygen or a halogen, the gap in r²SCAN was typically 30 to 50% narrower than HSE06's, which may itself be too wide."], "caution": "Some of these results are doubtful; see the notes after them.", "structure": {"cell": {"a": 6.469, "b": 6.528, "c": 8.451}, "sites": [["Na", "4e", 0, 0.25, 0.6178], ["Rh", "4c", 0.25, 0.25, 0.25], ["Zr", "4a", 0, 0, 0], ["O", "8h", 0, 0.0485, 0.2469], ["O", "8i", 0.2067, 0.25, 0.0043]], "relaxed_in": "r²SCAN", "starting_structure": "a calculated one from the Alexandria database"}, "values": {"host_band_gap_eV": 3.08, "stable_charges": [0, -1], "further_charges_may_be_stable": true, "transition_levels": [{"charges": "0/-1", "above_valence_band_eV": 0.34, "below_conduction_band_eV": 2.74}]}, "ground_state": {"method": "r²SCAN", "program": "our DFT code", "energy_above_hull_meV_per_atom": 107, "magnetic_order": "none"}, "notes_on_the_results": {"notes": ["VASP then ran HSE06 on two of the defect's structures and on the perfect cell, with the atoms held. Those are the states that were stable in r²SCAN or might become so, and the hybrid hasn't tested any other charge. The valence-band top is the perfect cell's highest level, moved by r²SCAN's step from its k-point to the true top, and the gap of 3.1 eV is HSE06's by our DFT code.", "As the Fermi level rises through the gap, the defect's charge goes from 0 to −1. (0/−1) lies 0.34 eV above the valence-band top and 2.74 eV below the conduction-band bottom. No positive state was found to be stable in the gap (but no starting structure put a second hole into the first one's distortion).", "Counting from the valence-band top, the study from r²SCAN's energies, in the same gap, has (0/−1) at 0.47 eV. That study's energy at a charge of 0 isn't plain r²SCAN's, whose self-interaction tends to spread a carrier. The trapped hole's energy is taken from its orbital, as calculated in the same structure without that carrier.", "At a charge of −1, its 4 nearest O (at first 2.16 to 2.26 Å away) move by under 0.05 Å on average. At a charge of 0, with one unpaired electron and 83% of the atoms' spin on two Rh and one O, its 4 nearest O (at first 2.16 to 2.26 Å away) move by up to 0.1 Å outwards and 0.1 Å inwards.", "With self-interaction taken out, the study in r²SCAN traps a hole 0.47 eV from the valence-band top, at a charge of 0. Methods can differ by half an eV or more on such a carrier, even on one structure.", "The study in r²SCAN has these doubts, which the hybrid hasn't tested. With the Fermi level at the conduction-band bottom, Rh on Na's site and a distant vacancy of Rh together cost 3.5 eV less, so there this vacancy may turn into such a pair."]}, "run_times": {"this_property": ["Our DFT code, r²SCAN single point (14 atoms, 4×4×4 k-mesh): 6 s on 4 vCPUs (Intel Xeon).", "Our DFT code, HSE06 single point with band energies (14 atoms, 4×4×4 k-mesh, bands at 4 k-points): 80 s on 16 vCPUs (Intel Xeon).", "Our DFT code, r²SCAN single point with band energies (14 atoms, 5×5×5 k-mesh, bands at 4 k-points): 10 s on 4 vCPUs (Intel Xeon).", "Our DFT code, r²SCAN DFPT Γ-point phonons, permittivity and Born charges with their ground state (14 atoms, 96 k-points, further k-points of its own for the field's response): 65 s on 16 vCPUs (Intel Xeon).", "pydefect, finite-size charge corrections, 12 runs: 2 to 5 s each on 4 vCPUs, summing to 37 s.", "Its runs, timed or not, include those on the perfect crystal, and the semilocal search for the defect's structures."]}}